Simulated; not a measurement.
{"formula": "Sr6Au5P", "space_group": "Immm", "property": "relaxed structure and formation energy", "method": {"name": "r²SCAN", "program": "dft", "known_error": "On alloys and other crystals with few anions or none in our tests, it missed measured formation enthalpies by 0.05 eV per atom and volumes by 1.5% on average. Its competing phases and elements may have used any of our builds. Put on one zero, their energies agreed within 0.13 meV per atom in nine of ten, but about one magnetic run in fifty ended in another state."}, "notes": ["A learned potential took the relaxation's first steps, and DFT finished it. No distortion of lower symmetry was looked for, except any that an order of spins or orbitals brings, so the crystal may be unstable against one.", "The values with spin–orbit coupling rest on a further run, with no atom moved. All the others leave it out.", "The hull is built from a list of measured and predicted phases of these elements, in the same method. Most of those were relaxed by a learned potential and then loosely by DFT, which in a few left the potential's cell as it was.", "In our tests the cohesive energies of 22 transition metals missed by 0.4 eV per atom on average, and a compound carries its elements' errors in proportion.", "The states at the Fermi level are averaged over about 0.1 eV.", "A label such as Sr1 counts that element's sites, in the structure's order.", "The formation energy is relative to fcc Sr (ferromagnetic in r²SCAN, unlike the real metal; the moments lower that metal by about 8 meV per Sr atom), fcc Au and black P (measured enthalpies usually start from red P or else from white P, which lies higher).", "Our list of phases has no other structure of this formula, so none was compared."], "values": {"formation_energy_eV_per_atom": -0.849, "energy_above_hull_meV_per_atom": 67, "cohesive_energy_eV_per_atom": 3.45, "band_gap_eV": 0.0, "states_at_fermi_level_per_eV_per_atom": 0.47, "unenhanced_sommerfeld_coefficient_mJ_per_K2_per_mol_of_atoms": 1.12, "density_g_per_cm3": 7.81, "volume_Å3_per_atom": 27.32, "magnetic_order": "none", "formation_energy_with_spin_orbit_eV_per_atom": -0.839, "band_gap_with_spin_orbit_eV": 0.0, "states_at_fermi_level_with_spin_orbit_per_eV_per_atom": 0.45, "dimensions_of_bonding": 3, "is_polar": false, "nearest_neighbours_Å": {"Sr–P": 3.21, "Sr–Au": 3.23}, "neighbours": {"Sr1": "2 P at 3.22 Å and 6 Au (2 at 3.32, 2 at 3.35 and 2 at 3.43 Å)", "Sr2": "1 P at 3.21 Å and 7 Au at 3.23 to 3.36 Å", "Au1": "8 Sr (4 at 3.26 and 4 at 3.32 Å)", "Au2": "8 Sr (4 at 3.30, 2 at 3.35 and 2 at 3.36 Å)", "Au3": "8 Sr (2 at 3.23, 4 at 3.26 and 2 at 3.43 Å)", "P": "8 Sr (4 at 3.21 and 4 at 3.22 Å) [PSr₈ cube]"}, "shortest_distances_of_other_pairs_Å": {"Sr–Sr": 3.62, "Au–Au": 3.65}, "lowest_mixture_of_other_formulas": [{"formula": "SrAu", "space_group": "P2_1/m", "share_of_atoms": 0.533, "formation_energy_eV_per_atom": -0.822, "structure_is_from": "the Materials Project"}, {"formula": "Sr3Au4", "space_group": "Immm", "share_of_atoms": 0.233, "formation_energy_eV_per_atom": -0.812, "structure_is_by_analogy": true}, {"formula": "Sr8AuP5", "space_group": "I-4", "share_of_atoms": 0.233, "formation_energy_eV_per_atom": -1.234, "structure_is_from": "Alexandria"}], "energy_above_that_mixture_meV_per_atom": 67}, "structure": {"cell": {"a": 5.32, "b": 7.594, "c": 16.227}, "sites": [["Sr", "4g", 0, 0.2616, 0], ["Sr", "8l", 0, 0.244, 0.3385], ["Au", "2b", 0, 0.5, 0.5], ["Au", "4i", 0, 0, 0.1659], ["Au", "4j", 0.5, 0, 0.3203], ["P", "2c", 0.5, 0.5, 0]], "relaxed_in": "r²SCAN", "before_relaxation": {"source": "a guess, made by putting other elements into a known structure and scaling its cell", "space_group": "Immm", "cell": {"a": 5.357, "b": 7.689, "c": 16.267}, "sites": [["Sr", "4g", 0, 0.2436, 0], ["Sr", "8l", 0, 0.2525, 0.3311], ["Au", "2b", 0, 0.5, 0.5], ["Au", "4i", 0, 0, 0.1654], ["Au", "4j", 0.5, 0, 0.3293], ["P", "2c", 0.5, 0.5, 0]]}}, "notes_on_the_results": {"notes": ["No lower state came from starting with parallel or opposed spins."]}, "run_times": {"relaxation_and_ground_state": ["The learned potential PET-MAD, first guess at the structure, which DFT may not use (12 atoms): 12 s on 4 vCPUs (Intel Xeon).", "r²SCAN single point, 10 runs (12 atoms): from 11 s (120 k-points, light settings) to 22 s (120 k-points, spin-polarised, light settings) on 4 vCPUs (AMD EPYC), summing to 2.7 min.", "r²SCAN single point (12 atoms, 320 k-points): 10 s on 16 vCPUs (AMD EPYC).", "r²SCAN relaxation (12 atoms, 135 k-points, 5 steps): 12 s on 16 vCPUs (AMD EPYC).", "r²SCAN single point with band energies (12 atoms, 144 k-points, bands at 136 k-points): 17 s on 16 vCPUs (AMD EPYC).", "r²SCAN single point with density of states (12 atoms, 72 k-points, 576-point k-mesh for the density of states): 10 s on 16 vCPUs (AMD EPYC).", "r²SCAN+SOC single point with density of states (12 atoms, 72 k-points, 576-point k-mesh for the density of states): 43 s on 16 vCPUs (AMD EPYC).", "Together these used 36 vCPU-minutes."]}}